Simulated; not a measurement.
{"formula": "ErCo3Ga2", "space_group": "P6/mmm", "property": "altermagnetism and spin splitting", "method": {"name": "r²SCAN", "program": "our DFT code", "known_error": "Its classing of a given order agreed with a second analysis for all 137 antiferromagnets in our tests, so it is as sure as the calculated order and structure."}, "notes": ["The class leaves out the moments of the 4f electrons that are held in the core, and so holds only while those have no order of their own.", "The remaining notes are on the crystal's structure and ground state.", "Er is calculated as trivalent, with its 4f electrons held in the core, so their moment and levels are left out. Its PAW file is pslibrary's, regenerated with an added f projector that was set by agreement with VASP.", "r²SCAN puts the magnetic metals Cr, Fe and Co too low in energy beside many of their compounds, so one that has been made can seem unstable, most of all where that element is among its competing phases.", "r²SCAN can give a metal moments that are too large, or that the real one lacks, and can choose the wrong order."], "values": {"is_altermagnet_without_4f_moments": false, "largest_spin_moment_within_a_sphere_without_4f_moments_μB": 1.85}, "structure": {"cell": {"a": 8.722, "c": 3.975}, "sites": [["Er", "1a", 0, 0, 0], ["Er", "2d", "1/3", "2/3", 0.5], ["Co", "3f", 0.5, 0, 0], ["Co", "6l", 0.1852, 0.3704, 0], ["Ga", "6k", 0.3078, 0, 0.5]], "relaxed_in": "r²SCAN", "starting_structure": "a calculated one from the Materials Project"}, "ground_state": {"method": "r²SCAN", "program": "our DFT code", "energy_above_hull_meV_per_atom": 34, "magnetic_order_without_4f_moments": "antiferromagnetic"}, "notes_on_the_results": {"notes": ["In the calculated order, spins are parallel out to 3.88 Å, and opposed in all of the Co1–Co1 pairs at 3.98 Å and in all of the Co2–Co2 pairs at 3.98 Å. An element's sites are numbered as they come in the structure. The real crystal's pattern can be another.", "It isn't an altermagnet, since a translation takes one spin's atoms to the other's, which makes the two spins' bands the same at every k-point. None of the orders that were searched is one.", "The remaining notes are on the crystal's structure and ground state.", "Another structure of this formula, one built by analogy with a form of TbCo₃Ga₂, in space group P-62m, lies 16 meV per atom below the crystal."]}}